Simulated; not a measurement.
{"formula": "BaClF", "space_group": "P4/nmm", "property": "sound speeds, the Debye temperature, and rough estimates of the thermal conductivity", "method": {"name": "Christoffel's equation for sound, starting from the crystal as relaxed in vdW-DF-cx", "program": "VASP 6.6.1", "run_in": "vdW-DF-cx", "by_quantity": ["Debye temperature, longitudinal speed of sound, transverse speed of sound: vdW-DF-cx, from the elastic constants"], "in_general": "The elastic constants, from strained cells in the ground state's own method, give the speeds and the Debye temperature. Cahill's model gives the conductivity of a glass, and Slack's formula a rough one for the crystal, with no scattering calculated and the anharmonicity guessed from Poisson's ratio. In our test on 51 measured crystals, with r²SCAN's elastic constants, Slack's was typically off by a factor of 2.6, either way. The ground state's own program gives the stresses. Our own scripts fit the elastic constants to them, and apply the published formulas."}, "structure": {"origin_choice": 2, "cell": {"a": 4.354, "c": 7.193}, "sites": [["Ba", "2c", 0.25, 0.25, 0.206], ["Cl", "2c", 0.25, 0.25, 0.6479], ["F", "2a", 0.75, 0.25, 0]], "relaxed_in": "vdW-DF-cx", "starting_structure": "a measured one from the Crystallography Open Database"}, "values": {"longitudinal_sound_speed_of_a_polycrystal_in_km/s": 4.02, "shear_sound_speed_of_a_polycrystal_in_km/s": 2.13, "Debye_mean_of_the_sound_speeds_in_km/s": 2.38, "highest_sound_speed_in_any_direction_in_km/s": 4.09, "lowest_sound_speed_in_any_direction_in_km/s": 1.93, "acoustic_impedance_of_a_polycrystal_in_MRayl": 18.8, "Debye_temperature_from_the_elastic_constants_in_K": 250, "least_lattice_thermal_conductivity_at_300_K_by_Cahill's_model_in_W/(m_K)": 0.55, "lattice_thermal_conductivity_at_300_K_by_Slack's_formula_in_W/(m_K)": 2.7}, "notes_on_the_results": {"notes": ["Sound, from the elastic constants by VASP's vdW-DF-cx: in a polycrystal 4.02 km/s lengthwise and 2.13 in shear, from a bulk modulus of 47.2 GPa, a shear modulus of 21.2 GPa and a density of 4.67 g/cm³. Its acoustic impedance is 18.8 MRayl.", "The three waves' speeds in km/s are 4.06, 2.36 and 2.12 along a; 3.81, 2.12 and 2.12 along c. Over all directions they range from 1.93 to 4.09.", "Debye temperature: 250 K, from a mean speed of 2.38 km/s, which is over the single crystal's directions and weights the slowest waves most.", "Cahill's model gives 0.55 W/(m K) at 300 K for the conductivity that its lattice would have as a glass, which is roughly the least that it could have.", "Slack's formula gives 2.7 W/(m K) at 300 K, for 6 atoms in the primitive cell and a Grüneisen parameter of 1.80, which is only guessed from Poisson's ratio, 0.30. No scattering of phonons was calculated."]}, "run_times": {"this_calculation": ["The learned potential PET-OMat, finite-difference Hessian to precondition DFT's relaxation, 4 runs (6 atoms): 7 to 8 s each on 4 vCPUs (Intel Xeon), summing to 31 s.", "VASP, vdW-DF-cx relaxation in a fixed cell for the elastic constants, 4 runs (6 atoms, 128 k-points): from 80 s (2 steps) to 3.4 min (3 steps) on 16 vCPUs (AMD EPYC), summing to 7.7 min.", "Together these used 2.1 vCPU-hours."]}}